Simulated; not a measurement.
{"formula": "HfZrO4", "space_group": "Cmmm", "property": "a dopant's or impurity's charge states, levels and formation energy", "of": {"defect": "As on Hf's site"}, "series": ["Guests on Hf's site in HfZrO4 (Cmmm)", "As on Hf's site in different crystals"], "results": {"r²SCAN": {"method": {"name": "r²SCAN supercell at one k-point, searched from several starting structures in PBEsol, corrected for its size, and set against HSE06's band edges, with the energies of the states that are stable or nearly so from a larger supercell of 144 atoms", "program": "VASP 6.6.1 for the supercells and the alignment of the band edges, and our DFT code for the host's permittivities, gap in HSE06 and competing phases, with our own scripts for the search, the relaxations and the size correction", "known_error": "As it's run here, 16 levels of single donors were 0.12 eV from measured ones on average, or 39% of their mean depth. It gave no value for 4 more, which may be the harder ones. The tests of the method as it's run here weren't blind: the calculation, and our rules for which values count, were refined after results on those cases had been seen, though nothing was fitted to them. With earlier builds and no larger supercell, a blind test missed our pass mark on 20 donors, whose depths were 0.15 eV from measured ones on average (75% of the mean depth). Formation energies were checked only for 8 interstitial 3d metals in Si, and were 0.43 eV (16%) from measured ones on average, and mostly too low.", "formation_energies": "They are VASP's, all lowered by 0.33 eV, which is our DFT code's difference from it on single points at a charge of +1, each with its own elements. That is because VASP's PAW files here are lighter. At a charge of −1 the shifted energy still lies about 0.16 eV below our DFT code's. The codes' difference can change with the guest's valence and bonds, so at another charge most of that shift may not apply."}, "values": {"host_band_gap_in_HSE06_eV": 5.3, "stable_charges": [1, -1], "transition_levels": [{"charges": "+1/-1", "above_valence_band_eV": 2.65, "below_conduction_band_eV": 2.64}], "formation_energy_with_fermi_level_at_valence_band_top_eV": {"+1": -1.49, "0": 1.71, "-1": 3.82}, "formation_energy_with_fermi_level_in_mid_gap_eV": 1.16, "growth_for_these_energies": {"favours_the_defect": "most", "chemical_potentials_from_elements_at_0_K_eV": {"As": -0.76, "Hf": -8.21}, "in_equilibrium_with": ["the phases into which the crystal would decompose, in its place", "solid As₂O₃ from the Materials Project", "solid Hf₂O(AsO₄)₂ (structure by analogy)", "solid HfO₂ from the Materials Project"]}}, "bader_charges": {"method": "Bader's partition of r²SCAN's density in our DFT code, on VASP's structures and spins, in units of e. They are usually much smaller than formal charges.", "by_the_cell's_charge": {"+1": {"guest": 2.8, "atom_that_it_replaces": 2.75, "nearest_neighbours": [{"element": "O", "count": 6, "mean_charge": -1.29, "in_the_perfect_crystal": -1.37}]}, "−1": {"guest": 1.85, "atom_that_it_replaces": 2.75, "nearest_neighbours": [{"element": "O", "count": 3, "mean_charge": -1.32, "in_the_perfect_crystal": -1.37}]}}}, "second_code": {"method": "Our DFT code repeated the stable states in r²SCAN as single points on VASP's structures and spins, with its own PAW files and its own energies of the elements. It then searched each for a lower electronic state, with the spin free and the atoms held. The structures, the band edges, any change in a larger supercell and any hydrogen-like estimate are taken from the first calculation, so those aren't checked.", "levels_above_valence_band": {"(+1/−1)": {"VASP_eV": 2.65, "dft_eV": 2.74, "difference_as_percent_of_the_gap": 1.5}}, "formation_energy_from_the_elements_in_mid_gap": {"VASP_eV": 8.95, "dft_eV": 8.61, "difference_as_percent": -3.7}, "search_by_charge": {"+1": "It found no state more than 0.05 eV lower.", "−1": "It found no state more than 0.05 eV lower."}}, "g0w0": {"method": "Our DFT code ran G₀W₀ from r²SCAN, without spin–orbit coupling, on the host's own cell, with a k-mesh of 5×3×3, and on the defect's closed shells, with the supercell's 72 sites and one k-point. A closed shell's quasiparticle gives the level with the atoms held, and our own code corrects that for the cell's size, taking its charge as a point. VASP's energy of the relaxation that follows is added where an electron leaves, and subtracted where one arrives. A level that takes several electrons at once is the mean of its steps. These levels weren't converged in the cell's size or checked against measurements, and a d or f level can depend strongly on the functional from which G₀W₀ starts.", "host's_gap_eV": 5.73, "levels": {"(+1/−1)": {"r²SCAN's_level_as_percent_of_HSE06's_gap": 50, "G₀W₀'s_level_above_its_valence_band_eV": 2.84, "as_percent_of_its_gap": 50, "steps": [{"from_charge": 1, "to_charge": 0, "G₀W₀'s_level_with_the_atoms_held_eV": 4.7, "r²SCAN's_relaxation_energy_eV": 1.14}, {"from_charge": -1, "to_charge": 0, "G₀W₀'s_level_with_the_atoms_held_eV": 1.06, "r²SCAN's_relaxation_energy_eV": 1.01, "change_in_a_larger_supercell_eV": 0.04}]}}}}, "HSE06": {"method": {"name": "HSE06 supercell at one k-point, with the atoms relaxed from where r²SCAN left them after a search in PBEsol, and corrected for its size, with r²SCAN's changes of energy in a larger supercell of 144 atoms", "program": "Our DFT code, after the semilocal runs in VASP 6.6.1, with our own scripts for the search, the relaxations and the size correction", "known_error": "As it's run here, 19 levels of single donors were 0.10 eV from measured ones on average, or 32% of their mean depth. It gave no value for 1 more, which may be the harder ones. The tests of the method as it's run here weren't blind: the calculation, and our rules for which values count, were refined after results on those cases had been seen, though nothing was fitted to them. With an earlier build of VASP, no larger supercell and the atoms held, a blind test missed our pass mark on 20 donors, whose depths were 0.13 eV from measured ones on average (59% of the mean depth)."}, "values": {"host_band_gap_eV": 5.36, "stable_charges": [1, -1], "transition_levels": [{"charges": "+1/-1", "above_valence_band_eV": 2.76, "below_conduction_band_eV": 2.6}]}}, "DD-RSH-CAM": {"method": {"name": "DD-RSH-CAM supercell at one k-point, with the atoms relaxed from where r²SCAN left them after a search in PBEsol, and corrected for its size, with r²SCAN's changes of energy in a larger supercell of 144 atoms", "program": "Our DFT code, after the semilocal runs in VASP 6.6.1, with our own scripts for the search, the relaxations and the size correction", "known_error": "As it's run here, 20 levels of single donors were 0.15 eV from measured ones on average, or 50% of their mean depth, and mostly too deep. The tests of the method as it's run here weren't blind: the calculation, and our rules for which values count, were refined after results on those cases had been seen, though nothing was fitted to them. With an earlier build of VASP, no larger supercell and the atoms held, a blind test missed our pass mark on 17 donors, whose depths were 0.19 eV from measured ones on average (79% of the mean depth)."}, "values": {"host_band_gap_eV": 6.52, "stable_charges": [1, -1], "transition_levels": [{"charges": "+1/-1", "above_valence_band_eV": 3.52, "below_conduction_band_eV": 3.0}]}}}, "agreement": "The functionals r²SCAN, HSE06 and DD-RSH-CAM agree that this defect can turn positive (a donor level) or negative (an acceptor level), and that it is stable at a charge of +1 and −1. A level counts here however deep it is, and needn't dope the crystal. The one level that can be compared is (+1/−1): r²SCAN, HSE06 and DD-RSH-CAM put it 50%, 51% and 54% of the way up their gaps, and differ by 4% of the gap. These results aren't independent: the hybrids start from r²SCAN's structures and spins, or from each other's, and try no other charge, and r²SCAN takes HSE06's band edges.", "formation_energy_from_the_elements_in_mid_gap": {"about": "The guest comes from its element at 0 K, and any atom that it replaces returns to its own, so no compound limits their chemical potentials. The Fermi level is in the middle of HSE06's gap, and each method has its own lowest charge there. The elements have r²SCAN's structures and magnetic orders in each method, but for weak moments and moves worth under 0.05 eV, and any change that r²SCAN found in a larger supercell is added in each. Unless it's noted otherwise, the r²SCAN and rev-vdW-DF2 values are VASP's, shifted by our DFT code's difference from it on single points in r²SCAN. The HSE06 value comes from the same code and supercells as its levels, with no dispersion forces. The rev-vdW-DF2 value comes from single points in VASP on r²SCAN's structures and spins, at each charge within 0.5 eV of the lowest in r²SCAN. HSE06's and rev-vdW-DF2's formation energies haven't been checked against measurements. The charge in mid-gap is +1 in r²SCAN, +1 in HSE06, −1 in rev-vdW-DF2. HSE06's value rests on elemental Hf, and a hybrid is poorly suited to a metal with partly filled d bands. The shift of VASP's values is 0.33 eV downwards.", "r²SCAN": {"program": "VASP, shifted towards our DFT code", "charge": 1, "energy_eV": 8.61}, "HSE06": {"program": "our DFT code", "charge": 1, "energy_eV": 8.48, "by_charge_with_fermi_level_at_valence_band_top_eV": {"+1": 5.8, "−1": 11.32}}, "rev-vdW-DF2": {"program": "VASP, shifted towards our DFT code", "charge": -1, "energy_eV": 7.68}, "agreement": {"on_the_sign": "they agree", "spread_eV": 0.93, "spread_as_percent_of_the_mean_size": 11}}, "explaining_quantities": {"about": "These are for the first supercell, and the charges that came out stable, except those whose energy is only an estimate. Each functional relaxes from the last one's structure, and stops once it's predicted to gain under 8 meV more (16 in r²SCAN, after its first step), so distances may be a few hundredths of an Å off its own minimum, or still the last one's. One k-point can split bonds that should be equal, by as much as 6% for a soft centre in a narrow gap, and so a splitting of that size doesn't show a real distortion. A guest's move off its site may be false too. Orbitals are Kohn–Sham ones at the supercell's one k-point, which misses the band edges, and count from that functional's own valence-band top with no correction for the cell's charge, so they aren't transition levels. The nearest atoms needn't all be bonded.", "host_band_edges_on_r²SCAN's_structure_with_the_mean_potentials_aligned": {"r²SCAN": {"valence_band_top_eV": 0.0, "conduction_band_bottom_eV": 4.17}, "HSE06": {"valence_band_top_eV": -0.7, "conduction_band_bottom_eV": 4.59}}, "host_static_permittivity_in_r²SCAN_principal_values": [27.3, 30.3, 32.2], "r²SCAN": {"moments_and_shares": "within VASP's atomic spheres", "nearest_atoms_of_the_replaced_atom_Å": {"O": [2.08, 2.08, 2.09, 2.09, 2.09, 2.09]}, "by_charge": {"+1": {"nearest_atoms_Å": {"O": [1.89, 1.89, 1.89, 1.89, 1.91, 1.91]}, "guest_off_its_site_Å": 0.0, "largest_move_of_a_host_atom_Å": 0.21, "the_cell's_moment_μB": 0, "highest_filled_orbital": {"eV": -0.05, "percent_on_the_guest": 0}, "lowest_empty_orbital": {"eV": 3.23, "percent_on_the_guest": 24}}, "-1": {"nearest_atoms_Å": {"O": [1.93, 1.93, 1.94, 2.35, 2.45, 2.46]}, "guest_off_its_site_Å": 0.27, "largest_move_of_a_host_atom_Å": 0.2, "the_cell's_moment_μB": 0, "highest_filled_orbital": {"eV": 0.85, "percent_on_the_guest": 26}, "lowest_empty_orbital": {"eV": 4.37, "percent_on_the_guest": 3}}}}, "HSE06": {"moments_and_shares": "Hirshfeld's and Voronoi's, in our DFT code", "nearest_atoms_of_the_replaced_atom_Å": {"O": [2.09, 2.09, 2.1, 2.1, 2.1, 2.1]}, "by_charge": {"+1": {"nearest_atoms_Å": {"O": [1.88, 1.88, 1.88, 1.88, 1.9, 1.91]}, "guest_off_its_site_Å": 0.0, "largest_move_of_a_host_atom_Å": 0.23, "the_cell's_moment_μB": 0, "highest_filled_orbital": {"eV": -0.05, "percent_on_the_guest": 0}, "lowest_empty_orbital": {"eV": 4.5, "percent_on_the_guest": 17}}, "-1": {"nearest_atoms_Å": {"O": [1.87, 1.87, 1.88, 2.45, 2.53, 2.54]}, "guest_off_its_site_Å": 0.34, "largest_move_of_a_host_atom_Å": 0.23, "the_cell's_moment_μB": 0, "highest_filled_orbital": {"eV": 1.21, "percent_on_the_guest": 28}, "lowest_empty_orbital": {"eV": 5.56, "percent_on_the_guest": 0}}}}, "DD-RSH-CAM": {"moments_and_shares": "Hirshfeld's and Voronoi's, in our DFT code", "nearest_atoms_of_the_replaced_atom_Å": {"O": [2.09, 2.09, 2.09, 2.09, 2.1, 2.1]}, "by_charge": {"+1": {"nearest_atoms_Å": {"O": [1.87, 1.87, 1.87, 1.87, 1.9, 1.9]}, "guest_off_its_site_Å": 0.0, "largest_move_of_a_host_atom_Å": 0.24, "the_cell's_moment_μB": 0, "highest_filled_orbital": {"eV": -0.05, "percent_on_the_guest": 0}, "lowest_empty_orbital": {"eV": 5.81, "percent_on_the_guest": 16}}, "-1": {"nearest_atoms_Å": {"O": [1.84, 1.84, 1.84, 2.53, 2.62, 2.62]}, "guest_off_its_site_Å": 0.39, "largest_move_of_a_host_atom_Å": 0.28, "the_cell's_moment_μB": 0, "highest_filled_orbital": {"eV": 1.42, "percent_on_the_guest": 33}, "lowest_empty_orbital": {"eV": 6.72, "percent_on_the_guest": 0}}}}}, "structure": {"host": {"relaxed_in": "r²SCAN", "relaxed_by": "our DFT code", "cell": {"a": 6.855, "b": 6.871, "c": 3.238}, "sites": [["Hf", "2a", 0, 0, 0], ["Zr", "2c", 0.5, 0, 0.5], ["O", "4g", 0.3043, 0, 0], ["O", "4j", 0, 0.1935, 0.5]], "starting_structure": "a calculated one from the Materials Project"}, "defect_in_r²SCAN": {"supercell_vectors_Å": [[6.855, -6.871, 0.0], [-6.855, -6.871, 0.0], [0.0, 0.0, -9.715]], "the_16_nearest_atoms_from_the_guest_by_charge_Å": {"+1": [["O", 0.0, 1.24, 1.43], ["O", 0.0, 1.24, -1.43], ["O", 0.0, -1.24, 1.43], ["O", 0.0, -1.24, -1.43], ["O", 1.91, 0.0, 0.0], ["O", -1.91, 0.0, 0.0], ["Hf", 0.0, 0.0, -3.23], ["Hf", 0.0, 0.0, 3.23], ["O", -1.35, 3.45, 0.0], ["O", 1.35, 3.45, 0.0], ["O", -1.35, -3.45, 0.0], ["O", 1.35, -3.46, 0.0], ["Zr", -3.39, 0.0, -1.62], ["Zr", 3.39, 0.0, 1.62], ["Zr", 3.39, 0.0, -1.62], ["Zr", -3.39, 0.0, 1.62]], "-1": [["O", -1.92, 0.0, 0.15], ["O", 0.07, 1.3, -1.42], ["O", 0.08, -1.31, -1.43], ["O", 2.34, 0.0, 0.19], ["O", 0.11, 1.41, 2.0], ["O", 0.11, -1.42, 2.01], ["Hf", 0.15, 0.0, -3.08], ["Hf", 0.16, 0.0, 3.38], ["Zr", -3.3, 0.0, -1.44], ["O", -1.94, 0.0, -3.04], ["O", -1.2, 3.44, 0.21], ["O", -1.2, -3.45, 0.21], ["Zr", 0.15, 3.45, -1.39], ["Zr", -3.24, 0.0, 1.83], ["Zr", 0.15, -3.45, -1.39], ["O", 1.5, 3.42, 0.21]]}}}, "notes": {"on all the methods": ["Charges from +1 to −1 were calculated, in a supercell of 72 atoms whose images lie 9.7 Å apart. There, at one mean-value k-point, away from Γ, VASP relaxed 22 defect structures with PBEsol, and then, with r²SCAN, the best at each charge that the defect held. A relaxation stops, often at its first step in the second functional, once it is predicted to gain under 4 meV more in the first or 8 meV in the second (16 after its first step), and that gain is counted. One that runs out of steps may have up to 50 meV left. The size correction (after Kumagai and Oba) uses a static permittivity of 27 to 32 by axis. Of the structures in PBEsol, 8 began from random distortions, at charges of +1 and −1. Where PBEsol left other forms near the best there, the lowest few were relaxed in r²SCAN too. Last, three in PBEsol began from the best structure of a nearby charge. That stage found no clearly lower state that is counted.", "Only the nearest neighbours are listed, so longer bonds may be left out.", "Every value leaves out spin–orbit coupling, which in r²SCAN hardly changes the host's gap.", "The host was relaxed with its symmetry kept. On a coarser k-mesh that both codes took, VASP's gap with the supercell's PAW files differs from our DFT code's in HSE06 by −0.014 eV (−0.3%), and in DD-RSH-CAM by −0.007 eV (−0.1%).", "DD-RSH-CAM's share of exact exchange comes from the electronic permittivity in r²SCAN, and wasn't made self-consistent. Fitted to the screening in the random-phase approximation on r²SCAN's bands, its inverse range is 1.44 Å⁻¹.", "The search can still miss a lower structure. In 91 settled defects of a random sample, twelve further random starting structures at each charge that they held lowered the least energy at some Fermi level by over 0.1 eV in 11, in r²SCAN's first supercell. The median of those falls was 0.4 eV (17% of the gap), and the largest 1.9 eV. Counting unstable charges too, 27 of 424 states fell by over 0.1 eV. This record's values include no such further random structures.", "To scale any error here, 0.1 eV is 1.9% of this crystal's gap in HSE06. The tests and other runs of ours that the methods' notes cite mostly used earlier builds of the programs."], "on r²SCAN": ["Aligned by the mean electrostatic potential, HSE06's valence-band top lies 0.70 eV below r²SCAN's, and its conduction-band bottom 0.42 eV above r²SCAN's, whose gap is 4.17 eV with the supercell's settings. Unless it is said below, a deep level stays put while those edges move, so its depth changes by that edge's shift.", "With r²SCAN, VASP also relaxed the states that are stable or nearly so in a larger supercell, of 144 atoms whose images lie 13.7 Å apart, and corrected them likewise. That changed their energies by −0.04 eV at +1, −0.04 eV at 0 and 0.00 eV at −1. The results include those changes, while the structures are the first cell's. Any other charge takes the change of the nearest one that was repeated. Counting from the valence-band top, the first cell alone gave (+1/−1) at 2.64 eV.", "The level (+1/−1) takes more than one electron at once (negative U), and there the charge 0 lies 0.54 eV higher.", "At a charge of +1, it has 6 O at 1.90 Å, where Hf had 6 O at 2.09 Å. At a charge of −1, it has 3 O at 1.93 Å, where Hf had 6 O at 2.09 Å (of which 3 O are now 2.35 to 2.46 Å away), and lies 0.3 Å off the site.", "These energies put the crystal 53 meV per atom above its competing phases of other formulas, so it is taken as level with them, which narrows the chemical potentials' range or fixes them.", "O₂ is taken as no richer than at 1000 K and 1 bar, and all else is at 0 K. With the Fermi level less than 1.49 eV above the valence-band top, or less than 1.48 eV below the conduction-band bottom, its energy is below zero, so it would form until it had pushed the Fermi level back. No growth is in equilibrium with so unstable a crystal. ", "HSE06 often makes so wide a gap too narrow, by a few tenths of an eV or, in the widest, by over 2 eV, so levels may lie further from one edge or both than is given, and one just inside the true gap may be missed. The edges' error also passes into the formation energies of charged states, and of those with a shallow or localised carrier.", "The chemical potentials rest on energies at 0 K in r²SCAN, by our DFT code, of the elements, the host and any competing phases, each relaxed within its symmetry and searched for lower magnetic states in small cells. Those phases were picked from lists of known and predicted crystals by earlier calculations and learned potentials' estimates, so one may have been missed. Unmeasured cells that seem to be only the host with a little of the guest weren't counted.", "The potentials depend on a compound of which our lists have no measured structure. If it isn't really so stable, the defect would usually cost less."], "on HSE06": ["Our DFT code then relaxed the perfect cell and four of the defect's structures in HSE06, on the same lattice. The perfect cell's atoms moved by up to 0.01 Å, which gained 0.09 eV, and the defect's structures were given the same moves beforehand. The valence-band top and the gap of 5.36 eV are HSE06's by our DFT code for the crystal's own cell, whose atoms were relaxed likewise, but on a k-mesh and with its symmetry kept. That widened the gap by 0.06 eV.", "At each structure's end our DFT code searched for a lower electronic state, with the net spin free. The atoms were held in that search, so it can miss a state that is lower only once they have moved. For the states that count it found none more than 0.03 eV lower.", "With r²SCAN, VASP also relaxed the states that are stable or nearly so in a larger supercell, of 144 atoms whose images lie 13.7 Å apart, and corrected them likewise. That changed their energies by −0.04 eV at +1, −0.04 eV at 0 and 0.00 eV at −1. HSE06 wasn't run in that cell, and its energies at those charges are given the same changes. Any other charge takes the change of the nearest one that was repeated.", "As the Fermi level rises through the gap, the defect's charge goes from +1 to −1. (+1/−1) lies 2.76 eV above the valence-band top and 2.60 eV below the conduction-band bottom. It takes more than one electron at once (negative U), and there the charge 0 lies 0.64 eV higher.", "Counting from the valence-band top, the study from r²SCAN's energies, in HSE06's gap of 5.30 eV on r²SCAN's structure, has (+1/−1) at 2.65 eV.", "At a charge of +1, it has 6 O at 1.88 to 1.91 Å, where Hf had 6 O at 2.10 Å. At a charge of −1, it has 3 O at 1.87 Å, where Hf had 6 O at 2.10 Å (of which 3 O are now 2.45 to 2.54 Å away), and lies 0.3 Å off the site.", "The defect's own relaxation in HSE06 gained 0.03 eV at +1, 0.02 eV at 0 and 0.06 eV at −1.", "HSE06 often makes so wide a gap too narrow, by a few tenths of an eV or, in the widest, by over 2 eV, so levels may lie further from one edge or both than is given, and one just inside the true gap may be missed."], "on DD-RSH-CAM": ["Our DFT code then relaxed the perfect cell and four of the defect's structures in DD-RSH-CAM, on the same lattice. The perfect cell's atoms moved by up to 0.02 Å, which gained 0.13 eV, and the defect's structures were given the same moves beforehand. The valence-band top and the gap of 6.52 eV are DD-RSH-CAM's by our DFT code for the crystal's own cell, whose atoms were relaxed likewise, but on a k-mesh and with its symmetry kept. That widened the gap by 0.09 eV. DD-RSH-CAM's share of exact exchange falls from 100% at short range to 22% at long range, which is the inverse of the crystal's electronic permittivity, and is half way between at 0.3 Å. Where a band edge is made of d levels whose shell isn't full, DD-RSH-CAM's gap can be far too wide: by 1 to 3 eV in the monoxides from MnO to NiO (Liu et al., 2020, J. Phys.: Condens. Matter 32, 015502). In our tests it is 0.7 eV too wide in TiO₂, whose shell is empty, and in LiCoO₂, whose cobalt has no moment, it is 6.5 eV where HSE06 gives 4.2.", "At each structure's end our DFT code searched for a lower electronic state, with the net spin free. The atoms were held in that search, so it can miss a state that is lower only once they have moved. For the states that count it found none more than 0.03 eV lower.", "With r²SCAN, VASP also relaxed the states that are stable or nearly so in a larger supercell, of 144 atoms whose images lie 13.7 Å apart, and corrected them likewise. That changed their energies by −0.04 eV at +1, −0.04 eV at 0 and 0.00 eV at −1. DD-RSH-CAM wasn't run in that cell, and its energies at those charges are given the same changes. Any other charge takes the change of the nearest one that was repeated.", "As the Fermi level rises through the gap, the defect's charge goes from +1 to −1. (+1/−1) lies 3.52 eV above the valence-band top and 3.00 eV below the conduction-band bottom. It takes more than one electron at once (negative U), and there the charge 0 lies 0.68 eV higher.", "Counting from the valence-band top, the study from r²SCAN's energies, in HSE06's gap of 5.3 eV, has (+1/−1) at 2.65 eV. That puts (+1/−1) 2.64 eV below HSE06's conduction-band bottom.", "At a charge of +1, it has 6 O at 1.87 to 1.90 Å, where Hf had 6 O at 2.10 Å. At a charge of −1, it has 3 O at 1.84 Å, where Hf had 6 O at 2.10 Å (of which 3 O are now 2.53 to 2.62 Å away), and lies 0.4 Å off the site.", "The defect's own relaxation in DD-RSH-CAM gained 0.07 eV at +1, 0.17 eV at 0 and 0.17 eV at −1."]}, "run_times": ["HSE06 single point, with a search for lower states, in our DFT code (72 atoms): 493 s on 8 vCPUs (AMD EPYC).", "HSE06 relaxation, with a search for lower states, in our DFT code, 5 runs (72 atoms): 308 to 749 s each on 8 vCPUs (AMD EPYC).", "HSE06 band edges of the host in our DFT code (6 atoms): 9 s on 16 vCPUs (AMD EPYC).", "HSE06 relaxation of the host's own cell in our DFT code (6 atoms): 38 s on 8 vCPUs (Intel Xeon).", "HSE06 band edges of the host in our DFT code (6 atoms): 15 s on 8 vCPUs (AMD EPYC).", "DD-RSH-CAM single point, with a search for lower states, in our DFT code (72 atoms): 762 s on 8 vCPUs (AMD EPYC).", "DD-RSH-CAM relaxation, with a search for lower states, in our DFT code, 5 runs (72 atoms): 475 to 2,500 s each on 8 vCPUs (AMD EPYC).", "DD-RSH-CAM band edges of the host in our DFT code (6 atoms): 15 s on 16 vCPUs (AMD EPYC).", "DD-RSH-CAM relaxation of the host's own cell in our DFT code (6 atoms): 37 s on 8 vCPUs (AMD EPYC).", "DD-RSH-CAM band edges of the host in our DFT code (6 atoms): 45 s on 8 vCPUs (Intel Xeon).", "HSE06 single point of a reference in our DFT code, 2 runs (2 atoms): 57 to 61 s each on 8 vCPUs (AMD EPYC).", "r²SCAN single point, with a search for lower states, in our DFT code, 3 runs (72 atoms): 51 to 74 s each on 8 vCPUs (AMD EPYC, Intel Xeon).", "r²SCAN single point of a reference in our DFT code, 2 runs (2 atoms): 6 to 7 s each on 8 vCPUs (AMD EPYC).", "G₀W₀ of the host in our DFT code (6 atoms): 7 s on 16 vCPUs (AMD EPYC).", "G₀W₀ of a doped supercell in our DFT code, 2 runs (72 atoms): 102 to 106 s each on 16 vCPUs (Intel Xeon)."]}